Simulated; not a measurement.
{"formula": "Tl3Mn2CrSe6", "space_group": "C2/m", "property": "relaxed structure and formation energy", "method": {"name": "r²SCAN", "program": "our DFT code", "known_error": "On magnetic metals in our tests, it missed measured formation enthalpies by 0.08 eV per atom and volumes by 2% on average. Its competing phases and elements may have used any of our builds. Put on one zero, their energies agreed within 0.13 meV per atom in nine of ten, but about one magnetic run in fifty ended in another state."}, "notes": ["A learned potential took the relaxation's first steps, and DFT finished it. No distortion of lower symmetry was looked for, except any that an order of spins or orbitals brings, so the crystal may be unstable against one.", "The values with spin–orbit coupling rest on a further run, with no atom moved and the spins started along c. All the others leave it out. In our tests on six compounds, our DFT code and VASP differed by 0.01 eV per atom on average in the coupling's effect on the formation energy.", "The hull is built from a list of measured and predicted phases of these elements, in the same method. Most of those were relaxed by a learned potential and then loosely by DFT, which in a few left the potential's cell as it was.", "In our tests the cohesive energies of 22 transition metals missed by 0.4 eV per atom on average, and a compound carries its elements' errors in proportion.", "Without spin–orbit coupling, which lowers free atoms of Tl, Pb, Bi and Po, the cohesive energy is too high.", "The states at the Fermi level are averaged over about 0.1 eV.", "A label such as Tl1 counts that element's sites, in the structure's order.", "Our list of phases has no other structure of this formula, so none was compared.", "Without a U, r²SCAN can turn an insulating sulfide or selenide with moments into a metal, as r²SCAN did GaV₄S₈ in our tests, though most such metals had no gap in HSE06 either.", "r²SCAN can give a metal moments that are too large, or that the real one lacks, and can choose the wrong order."], "values": {"formation_energy_eV_per_atom": -0.683, "energy_above_hull_meV_per_atom": 12, "cohesive_energy_eV_per_atom": 3.3, "band_gap_eV": 0.0, "states_at_fermi_level_per_eV_per_atom": 0.37, "unenhanced_sommerfeld_coefficient_mJ_per_K2_per_mol_of_atoms": 0.87, "density_g_per_cm3": 7.27, "volume_Å3_per_atom": 23.76, "magnetic_order": "ferromagnetic", "kind_of_order_is_decided_in_this_method": true, "net_moment_μB_per_formula_unit": 11.17, "formation_energy_with_spin_orbit_eV_per_atom": -0.653, "band_gap_with_spin_orbit_eV": 0.0, "states_at_fermi_level_with_spin_orbit_per_eV_per_atom": 0.37, "dimensions_of_bonding": 3, "is_polar": false, "nearest_neighbours_Å": {"Cr–Se": 2.58, "Mn–Se": 2.61, "Tl–Se": 3.2}, "neighbours": {"Tl1": "6 Se (4 at 3.21 and 2 at 3.24 Å)", "Tl2": "6 Se (2 at 3.20, 2 at 3.21 and 2 at 3.26 Å)", "Mn": "6 Se (2 at 2.61, 2 at 2.63 and 2 at 2.64 Å) [MnSe₆ octahedron, angles 84 to 95°]", "Cr": "6 Se at 2.58 Å [CrSe₆ octahedron, angles 86 to 94°]", "Se1": "1 Cr at 2.58 Å, 2 Mn at 2.64 Å and 3 Tl (2 at 3.20 and 1 at 3.24 Å)", "Se2": "1 Cr at 2.58 Å, 2 Mn at 2.61 and 2.63 Å and 3 Tl (2 at 3.21 and 1 at 3.26 Å)"}, "shortest_distances_of_other_pairs_Å": {"Mn–Cr": 3.84, "Tl–Tl": 3.84, "Mn–Mn": 3.85}, "lowest_mixture_of_other_formulas": [{"formula": "TlMnSe2", "space_group": "Pnma", "share_of_atoms": 0.667, "formation_energy_eV_per_atom": -0.681, "structure_is_from": "our own calculations"}, {"formula": "TlCrSe2", "space_group": "P-3m1", "share_of_atoms": 0.333, "formation_energy_eV_per_atom": -0.723, "structure_is_by_analogy": true}], "energy_above_that_mixture_meV_per_atom": 12}, "structure": {"cell": {"a": 6.655, "b": 11.556, "c": 7.733, "beta": 106.53}, "sites": [["Tl", "2a", 0, 0, 0], ["Tl", "4g", 0, 0.3335, 0], ["Mn", "4h", 0, 0.1664, 0.5], ["Cr", "2d", 0, 0.5, 0.5], ["Se", "4i", 0.2354, 0, 0.687], ["Se", "8j", 0.226, 0.3362, 0.6843]], "relaxed_in": "r²SCAN", "before_relaxation": {"source": "a calculated one from the Alexandria database", "space_group": "C2/m", "cell": {"a": 6.598, "b": 11.444, "c": 7.918, "beta": 106.19}, "sites": [["Tl", "2a", 0, 0, 0], ["Tl", "4g", 0, 0.3331, 0], ["Mn", "4h", 0, 0.1666, 0.5], ["Cr", "2d", 0, 0.5, 0.5], ["Se", "4i", 0.2303, 0, 0.6815], ["Se", "8j", 0.2258, 0.3346, 0.6795]]}}, "notes_on_the_results": {"notes": ["Through its 6 Se, each Tl shares edges with 6 Tl, 4 Mn and 2 Cr, and corners with 4 Mn and 2 Cr. Through its 6 Se, Mn shares edges with 6 Tl, 3 Mn and 3 Cr, and corners with 6 Tl. Through its 6 Se, Cr shares edges with 6 Tl and 6 Mn, and corners with 6 Tl.", "The formation energy is relative to hcp Tl, antiferromagnetic δ-Mn (lower in r²SCAN than its usual form), antiferromagnetic bcc Cr and trigonal Se.", "The relaxed crystal is itself among the listed phases, one from Alexandria."]}, "run_times": {"relaxation_and_ground_state": ["The learned potential PET-OMat, first guess at the structure, which DFT may not use (12 atoms): 14 s on 4 vCPUs (AMD EPYC).", "Our DFT code, r²SCAN single point (12 atoms, 40 k-points, spin-polarised): 40 s on 4 vCPUs (Intel Xeon).", "Our DFT code, r²SCAN single point, 17 runs (spin-polarised, light settings): from 14 s (12 atoms, 180 k-points) to 89 s (48 atoms, 40 k-points) on 16 vCPUs (Intel Xeon), summing to 14 min.", "Our DFT code, r²SCAN relaxation, 5 runs (spin-polarised): from 69 s (12 atoms, 180 k-points, 6 steps) to 5.5 min (48 atoms, 96 k-points, 5 steps) on 16 vCPUs (Intel Xeon), summing to 15 min.", "Our DFT code, r²SCAN single point with band energies (12 atoms, 360 k-points, bands at 227 k-points, spin-polarised): 1.7 min on 16 vCPUs (Intel Xeon).", "Our DFT code, r²SCAN single point with density of states (12 atoms, 80 k-points, 640-point k-mesh for the density of states, spin-polarised): 29 s on 16 vCPUs (Intel Xeon).", "Our DFT code, r²SCAN+SOC single point with density of states (12 atoms, 80 k-points, 640-point k-mesh for the density of states): 63 s on 16 vCPUs (AMD EPYC).", "Together these used 8.4 vCPU-hours."]}}